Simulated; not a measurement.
{"formula": "NaLi2Co(CO3)(PO4)", "space_group": "P2_1", "property": "effective masses", "method": {"name": "r²SCAN+U without spin–orbit coupling or phonons, as the bare bands' conductivity masses, averaged over each edge's carriers at 300 K", "program": "The DFT code and BoltzTraP2 26.3.1"}, "notes": ["A carrier's mass is the harmonic mean over directions.", "The distance to the next band is the least at one k-point, among the states within 0.1 eV of the edge.", "The masses are averaged over magnetic domains.", "The moments are held in their order, which a real crystal may have lost at 300 K. Another order, even of nearly the same energy, can halve or double a heavy mass.", "Values are capped at 50 mₑ. A heavier mass is only rough, and the interpolation's noise can make it far too light.", "These masses can depend strongly on the U, and with the same U two codes differed by a quarter in one of our tests. Real carriers in such a crystal may hop as small polarons, which are left out.", "The remaining notes are on the crystal's structure and ground state.", "In our tests on oxides, the gap in r²SCAN with a U missed measured ones by 0.5 eV on average, and was about as often too wide as too narrow.", "r²SCAN+U can choose the wrong magnetic order, or give one to a crystal that really has none."], "caution": "Some of these results are doubtful; see the notes after them.", "values": {"electron_mass_mₑ": "over 50", "electron_masses_by_direction_mₑ": {"at 10° from a": "over 50", "at 10° from the normal to the ab plane": "over 50", "along b": "over 50"}, "electron_density_of_states_mass_mₑ": 30, "effective_density_of_conduction_states_at_300_K_per_cm3": 4e+21, "distance_to_the_next_conduction_band_of_its_spin_eV": 0.0, "hole_mass_mₑ": 37, "hole_masses_by_direction_mₑ": {"along b": 19, "along a": "over 50", "normal to the ab plane": "over 50"}, "hole_density_of_states_mass_mₑ": 15, "effective_density_of_valence_states_at_300_K_per_cm3": 1.5e+21, "distance_to_the_next_valence_band_of_its_spin_eV": 0.03}, "structure": {"cell": {"a": 5.008, "b": 6.523, "c": 8.429, "beta": 95.1}, "sites": [["Na", "2a", 0.2266, 0, 0.2649], ["Li", "2a", 0.2319, 0.4736, 0.2739], ["Li", "2a", 0.2941, 0.7485, 0.8977], ["Co", "2a", 0.2908, 0.2266, 0.661], ["C", "2a", 0.1809, 0.2396, 0.9543], ["P", "2a", 0.2294, 0.7361, 0.5909], ["O", "2a", 0.0079, 0.2164, 0.8317], ["O", "2a", 0.078, 0.2635, 0.4383], ["O", "2a", 0.0996, 0.2647, 0.0928], ["O", "2a", 0.2969, 0.5469, 0.697], ["O", "2a", 0.35, 0.9161, 0.6935], ["O", "2a", 0.3459, 0.7221, 0.4296], ["O", "2a", 0.4307, 0.2378, 0.9307]], "relaxed_in": "r²SCAN+U (U = 2.3 eV on Co)", "starting_structure": "a calculated one from the Materials Project"}, "ground_state": {"method": "r²SCAN+U", "program": "dft", "energy_above_hull_meV_per_atom": 38, "magnetic_order": "antiferromagnetic"}, "notes_on_the_results": {"notes": ["Electrons: 180 mₑ at 10° from a, 970 at 10° from the normal to the ab plane and 1400 along b, with a harmonic mean of 420. Their density-of-states mass, with all bands and valleys, is 29.6 mₑ. At the edge's own wavevector, the next band of its spin lies 0.02 eV higher. Among the states within 0.1 eV of the edge, that vertical distance falls to zero.", "Holes: 19.3 mₑ along b, 50 along a and 100 normal to the ab plane, with a harmonic mean of 36.9. Their density-of-states mass, with all bands and valleys, is 15.4 mₑ. At the edge's own wavevector, the next band of its spin lies 0.06 eV lower. Among the states within 0.1 eV of the edge, that vertical distance falls to about 0.03 eV.", "The magnetic cell is twice as large as the crystal's primitive cell. That folds the bands, so the next band can be the same one, brought from another wavevector."], "on_the_method": {"known_error": "We have no test on magnets or on bands as narrow as its electrons' and holes', whose masses depend strongly on the functional and the U, and whose real carriers often hop as small polarons."}}, "run_times": {"this_property": ["r²SCAN+U single point with band energies, 7 runs (52 atoms, 72 k-points, spin-polarised): from 96 s (bands at 58 k-points) to 14 min (bands at 160 k-points) on 16 vCPUs, summing to 53 min.", "BoltzTraP2, band interpolation and Boltzmann transport (52 atoms, 20 bands, 93 irreducible k-points): 7 s on 4 vCPUs (Intel Xeon).", "Together these used 14 vCPU-hours."]}}